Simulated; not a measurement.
{"formula": "Ca2Cr2O7", "space_group": "C2/m", "property": "phonon spectrum", "method": {"name": "harmonic phonons by finite displacements in r²SCAN+U", "program": "The DFT code for the forces and phonopy 4.13 for the interpolation, with our own scripts for the force constants and sums", "known_error": "In our tests of r²SCAN on magnetic insulators, mostly with a U, the highest optical frequency at Γ, without any longitudinal shift, was typically 1% from the measured one and at worst 35% (17 crystals), and the entropy, which lacks the spins' part, up to 22% too low (4)."}, "notes": ["The force constants are from frozen waves at 6 distinct wavevectors, on a superlattice that is at least 9 Å across. One further wave was calculated apart, and the interpolation doesn't use it.", "Its magnetic state has less symmetry than its space group, as has any distortion that comes with it, which can split modes, and where it makes two kinds of one named point, the softer is listed.", "The LO–TO splitting is from Born charges and ε∞ found by perturbation theory with PBEsol+U, on the crystal as relaxed in PBEsol+U, with a U of 2.8 eV on Cr, so the longitudinal modes and the highest frequency are less sure than the rest.", "The optical frequencies at Γ are without the shift of the longitudinal modes.", "The sums over the modes are given whether or not the crystal survives to each temperature, and leave out anharmonicity, thermal expansion and the spins' part.", "An instability between the calculated wavevectors could be missed, as could a weak one to a uniform strain.", "The Debye temperature is that of a Debye spectrum with the same mean frequency, and can lie far from the usual one, which rests on the sound waves.", "The dispersion's lines are in the reciprocal axes of the conventional cell, and run from Γ up to the wave that doubles the primitive cell. A point with * is interpolated, which is least sure for the lowest branches, and can make a real mode imaginary. At ζ = 0 the longitudinal modes have their shift for that direction. On a superlattice under 10 Å across, a low mode with * can be off by half or more, as one was in our test of HfVGe. Here the interpolation may well make the lowest modes too soft.", "Wavevectors q are in the reciprocal axes of the conventional cell. After ≡ comes the shortest equivalent one.", "The remaining notes are on the crystal's structure and ground state.", "r²SCAN+U can choose the wrong magnetic order, or give one to a crystal that really has none."], "caution": "Some of these results are doubtful; see the notes after them.", "values": {"has_imaginary_modes": false, "highest_frequency_cm-1": 922, "optical_frequencies_at_gamma_cm-1": [79, 120, 122, 133, 134, 148, 161, 192, 204, 238, 243, 274, 286, 287, 315, 325, 332, 335, 365, 383, 388, 396, 476, 519, 730, 742, 832, 832, 853, 888], "highest_longitudinal_frequency_at_gamma_cm-1": 918, "frequencies_at_zone_boundary_cm-1": {"q = (1, 0, 1/2) ≡ (0, 1, 1/2)": [52, 62, 84, 102, 115, 118, 119, 126, 141, 196, 201, 205, 252, 261, 268, 282, 289, 306, 323, 332, 352, 360, 380, 394, 412, 487, 553, 754, 786, 836, 841, 885, 885], "q = (1/2, 1/2, 1/2)": [52, 79, 84, 97, 105, 124, 136, 161, 176, 190, 198, 206, 222, 238, 256, 267, 300, 306, 324, 328, 337, 351, 375, 391, 410, 463, 600, 745, 796, 824, 848, 876, 908], "q = (1/2, 1/2, 0)": [58, 72, 83, 114, 116, 128, 148, 150, 160, 174, 193, 218, 222, 254, 259, 267, 294, 311, 317, 334, 348, 350, 363, 382, 423, 471, 624, 770, 792, 823, 863, 872, 888], "q = (1, 0, 0) ≡ (0, 1, 0)": [60, 102, 105, 124, 129, 140, 140, 147, 173, 178, 200, 213, 220, 239, 239, 272, 278, 320, 327, 337, 354, 375, 381, 385, 386, 486, 598, 737, 794, 844, 849, 874, 899], "q = (0, 0, 1/2)": [76, 101, 109, 111, 116, 136, 173, 176, 183, 194, 204, 211, 230, 234, 241, 248, 278, 313, 318, 343, 356, 375, 377, 385, 400, 482, 557, 769, 807, 824, 841, 868, 908]}, "dispersion_cm-1": {"(ζ, 0, 0)": {"ζ = 0": [0, 0, 0, 81, 120, 125, 133, 134, 148, 161, 203, 229, 238, 243, 274, 286, 287, 315, 325, 333, 335, 365, 383, 391, 396, 476, 649, 742, 783, 832, 844, 871, 888], "ζ = 1/2*": [47, 77, 79, 87, 125, 133, 142, 153, 170, 180, 184, 211, 219, 254, 262, 279, 295, 308, 314, 326, 344, 359, 365, 381, 426, 469, 647, 768, 775, 826, 866, 871, 883], "ζ = 1": [60, 102, 105, 124, 129, 140, 140, 147, 173, 178, 200, 213, 220, 239, 239, 272, 278, 320, 327, 337, 354, 375, 381, 385, 386, 486, 598, 737, 794, 844, 849, 874, 899]}, "(0, ζ, 0)": {"ζ = 0": [0, 0, 0, 79, 120, 122, 133, 139, 150, 166, 192, 204, 240, 243, 275, 286, 301, 317, 325, 332, 360, 381, 383, 388, 412, 476, 519, 730, 824, 832, 853, 885, 918], "ζ = 1/2": [39, 72, 86, 98, 118, 131, 137, 141, 167, 192, 192, 197, 212, 239, 266, 272, 304, 318, 323, 337, 359, 379, 379, 389, 393, 482, 556, 732, 819, 836, 846, 879, 902], "ζ = 1": [60, 102, 105, 124, 129, 140, 140, 147, 173, 178, 200, 213, 220, 239, 239, 272, 278, 320, 327, 337, 354, 375, 381, 385, 386, 486, 598, 737, 794, 844, 849, 874, 899]}, "(0, 0, ζ)": {"ζ = 0": [0, 0, 0, 120, 121, 133, 134, 148, 161, 191, 200, 212, 238, 274, 277, 286, 287, 315, 325, 335, 340, 365, 383, 390, 396, 476, 549, 742, 826, 832, 852, 882, 888], "ζ = 1/4*": [54, 61, 81, 105, 118, 122, 152, 163, 175, 190, 211, 216, 236, 254, 261, 274, 277, 310, 323, 335, 349, 374, 383, 387, 397, 479, 553, 752, 820, 827, 846, 873, 901], "ζ = 1/2": [76, 101, 109, 111, 116, 136, 173, 176, 183, 194, 204, 211, 230, 234, 241, 248, 278, 313, 318, 343, 356, 375, 377, 385, 400, 482, 557, 769, 807, 824, 841, 868, 908]}}, "density_of_states": {"bin_width_cm-1": 50, "percent_of_modes": [2, 7, 12, 11, 10, 9, 12, 10, 3, 3, 0, 2, 1, 0, 1, 4, 5, 6, 1]}, "mean_frequency_cm-1": 358, "mean_frequency_by_element_cm-1": {"Ca": 205, "Cr": 375, "O": 397}, "debye_temperature_of_the_mean_frequency_K": 687, "widest_gap_cm-1": 35, "branch_groups": [{"branches": 25, "range_cm-1": [0, 428], "kinetic_energy_percent": {"O": 60, "Ca": 24, "Cr": 16}}, {"branches": 1, "range_cm-1": [463, 487], "kinetic_energy_percent": {"Cr": 60, "O": 39}}, {"branches": 1, "range_cm-1": [519, 717], "kinetic_energy_percent": {"O": 95}}, {"branches": 6, "range_cm-1": [730, 922], "kinetic_energy_percent": {"O": 76, "Cr": 24}}], "zero_point_energy_meV_per_atom": 66.6, "vibrational_free_energy_meV_per_atom": {"50 K": 66, "100 K": 64, "200 K": 53, "298 K": 35, "600 K": -58, "1000 K": -237}, "vibrational_entropy_J_per_K_mol_atoms": {"50 K": 1.9, "100 K": 6.1, "200 K": 14.7, "298 K": 21.7, "600 K": 36.5, "1000 K": 48.6}, "isochoric_heat_capacity_J_per_K_mol_atoms": {"50 K": 3.6, "100 K": 9.0, "200 K": 15.7, "298 K": 19.1, "600 K": 22.9, "1000 K": 24.2}, "isochoric_specific_heat_at_298_K_J_per_g_K": 0.708, "mean_on_site_force_constant_N_per_m": {"Ca": 119, "Cr": 673, "O": 213}, "rms_displacement_along_one_axis_at_298_K_Å": null, "rms_displacement_along_one_axis_at_0_K_Å": null, "rms_displacement_by_axis_at_298_K_Å": null}, "structure": {"cell": {"a": 7.112, "b": 9.314, "c": 4.917, "beta": 101.72}, "sites": [["Ca", "4g", 0, 0.3068, 0], ["Cr", "4i", 0.2229, 0, 0.4102], ["O", "2c", 0, 0, 0.5], ["O", "4i", 0.3817, 0, 0.7135], ["O", "8j", 0.2365, 0.1493, 0.2227]], "relaxed_in": "r²SCAN+U (U = 1 eV on Cr)", "starting_structure": "a calculated one from the Alexandria database"}, "ground_state": {"method": "r²SCAN+U", "program": "dft", "energy_above_hull_meV_per_atom": 91, "magnetic_order": "antiferromagnetic"}, "notes_on_the_results": {"notes": ["No mode is imaginary at the wavevectors that were calculated. Between them the interpolation dips to 37i cm⁻¹ in a few modes, which is probably its own error. Calculated directly at q = (0, 1/2, 0), where it gave 36i, the lowest mode is 39 cm⁻¹. At its other dips, calculated directly, the lowest mode is 45 cm⁻¹ at q = (1/3, 0, −1/6). The interpolation dips at q = (1/6, 1/6, 1/6) too, where there is no direct result.", "The zone's boundary is listed only where a wave doubles the cell. The softest mode there has 40% of its kinetic energy on O, 38% on Cr and 22% on Ca. O moves furthest.", "The displacements are unsettled and may be far off, and the sums at 50 to 200 K are less sure than the rest, since they rest on the longest waves, which the interpolation makes too soft.", "The forces are those of its calculated antiferromagnetic order at 0 K.", "The remaining notes are on the crystal's structure and ground state.", "Another structure of this formula, one built by analogy with a form of Ca₂V₂O₇, in space group P-1, lies 36 meV per atom below the crystal.", "In its magnetic order, a distortion shifts atoms by up to 0.01 Å, which is averaged out in the structure that is given.", "In our tests on oxides of tetravalent or pentavalent Cr, so narrow a gap in r²SCAN with a U was typically a quarter of HSE06's. So it may be several times too narrow, though the only one that we could set against measurement was too wide."]}, "run_times": {"this_property": ["r²SCAN+U single point, 192 runs (spin-polarised): from 58 s (22 atoms, 180 k-points) to 13 min (66 atoms, 64 k-points) on 16 vCPUs, summing to 12 h.", "PBEsol+U single point, 10 runs (22 atoms, spin-polarised): from 15 s (18 k-points, light settings) to 82 s (36 k-points) on 4 vCPUs (Intel Xeon), summing to 6.2 min.", "PBEsol+U single point (22 atoms, 144 k-points, spin-polarised): 41 s on 16 vCPUs (AMD EPYC).", "PBEsol+U search for the lowest filling of the orbitals, 2 runs (22 atoms, 2×2×2 k-mesh, spin-polarised, light settings): 13 s to 1.8 min each on 4 vCPUs (Intel Xeon).", "PBEsol+U relaxation, 2 runs (22 atoms, spin-polarised): 34 s (120 k-points, 2 steps) and 69 s (60 k-points, 9 steps) on 16 vCPUs (Intel Xeon).", "PBEsol+U single point with band energies, 2 runs (22 atoms, 120 k-points, spin-polarised): 15 s (bands at 6 k-points) and 56 s (bands at 114 k-points) on 16 vCPUs (Intel Xeon).", "PBEsol+U DFPT permittivity and Born charges with their ground state (22 atoms, 120 k-points, further k-points of its own for the field's response, spin-polarised): 3.3 min on 16 vCPUs (Intel Xeon).", "phonopy, phonon spectrum and thermal properties from given force constants (11 atoms): 4 s on 4 vCPUs (AMD EPYC).", "phonopy, phonon density of states from given force constants (11 atoms): 2 s on 4 vCPUs (AMD EPYC).", "phonopy, phonon dispersion from given force constants (11 atoms): 2 s on 4 vCPUs (AMD EPYC).", "Together these used 191 vCPU-hours."]}}